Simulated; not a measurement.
{"formula": "Ca3GaO", "space_group": "Pm-3m", "property": "magnetic ground state among collinear orders", "method": {"name": "r²SCAN", "program": "dft", "known_error": "On metals with no moment on V to Ni or in an f shell in our tests, it told rightly whether a magnet has a net moment or is an antiferromagnet in 4 of 7, gave moments to 7 of 18 that have no magnetic order, and made weak magnets' moments several times too large. Its competing phases and elements may have used one too. Put on one zero, their energies agreed within 0.13 meV per atom in nine of ten, but about one magnetic run in fifty ended in another state."}, "notes": ["The moments are spins alone, and a site's is that within a sphere whose radius is about 0.4 of its atom's shortest bond.", "r²SCAN can give a metal moments that are too large, or that the real one lacks, and can choose the wrong order."], "caution": "Some of these results are doubtful; see the notes after them.", "values": {"magnetic_order": "antiferromagnetic", "kind_of_order_is_decided_in_this_method": true, "net_moment_μB_per_formula_unit": 0.0, "site_moments_μB": {"Ga": [0.22, -0.22]}, "list_of_orders": [{"order": "the ground state's order (spins opposed in 1/6 of the Ga–Ga pairs at 4.77 Å)", "energy_meV_per_magnetic_atom": -1.9}, {"order": "parallel spins", "energy_meV_per_magnetic_atom": 0}, {"order": "no moments", "energy_meV_per_magnetic_atom": 32}]}, "structure": {"cell": {"a": 4.772}, "sites": [["Ca", "3c", 0, 0.5, 0.5], ["Ga", "1a", 0, 0, 0], ["O", "1b", 0.5, 0.5, 0.5]], "relaxed_in": "r²SCAN", "starting_structure": "a calculated one, made by putting other elements into a structure from the Materials Project or the Crystallography Open Database and relaxing it with the learned potential PET-OMat"}, "ground_state": {"method": "r²SCAN", "program": "dft", "energy_above_hull_meV_per_atom": 14}, "notes_on_the_results": {"notes": ["By their coarse meshes of k-points, the list's energies can be several meV off.", "Spins are opposed in 1/6 of the Ga–Ga pairs at 4.77 Å and in 1/3 at 6.75 Å. The spins form (100) layers 4.8 Å apart, two up and two down.", "This is the lowest state found from six collinear starts. The list's distances and energies, per Ga, are from rougher runs with fewer k-points, on the structure relaxed from parallel spins. With the two compared states relaxed and with the full k-points, this state lies 12.4 meV per Ga below parallel spins.", "In its magnetic order, a distortion strains the crystal by up to 1.7%, which is averaged out in the structure that is given."]}}